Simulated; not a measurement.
{"formula": "CrBr3", "space_group": "R-3", "property": "the electronic and static permittivities, Born charges and optical vibrations at Γ", "method": {"name": "the dielectric response, starting from the crystal as relaxed in HSEsol", "program": "our DFT code", "run_in": "HSEsol", "as_run": ["Our DFT code calculated the response to a field and the vibrations at Γ by perturbation theory in HSEsol, for the relaxed crystal, in its magnetic order. The force constants come from a coarser k-mesh than usual, on which soft polar vibrations come out too soft."], "by_quantity": ["birefringence: HSEsol, of the electrons alone, at long wavelengths; in size", "refractive index: HSEsol, of the electrons alone, at long wavelengths"], "in_general": "Perturbation theory gives the electronic permittivity and, except in most magnets, the Born charges. Where it can't take the ground state's functional, another stands in. Harmonic vibrations give the ions' part. Against measurements, r²SCAN's electronic permittivity was typically 5% off (HSE06's 2%), at worst 31% high or 66% low, and the top frequency 3%. Across 120 crystals, r²SCAN's static permittivity was typically 4% off below 20, and 21% above. Our DFT code gives the electrons' response and force constants. A repeat uses VASP. Our own scripts take slopes where runs give only forces or Berry phases, impose symmetry and sum rules, find the modes, and apply Gonze and Lee's formulas.", "caveats": ["It is sometimes given in P3, a subgroup of this structure's R-3."]}, "caution": "Some of these results are doubtful; see the notes after them.", "values": {"electronic_permittivity": 4.2, "static_permittivity": 5.2, "refractive_index": 2.05, "birefringence": 0.34, "lowest_optical_vibration_at_Γ_in_cm⁻¹": 70, "highest_vibration_at_Γ_without_the_longitudinal_shift_in_cm⁻¹": 320, "highest_vibration_at_Γ_with_the_longitudinal_shift_in_cm⁻¹": 328}, "structure": {"cell": {"a": 6.3, "c": 19.277}, "sites": [["Cr", "6c", 0, 0, 0.1666], ["Br", "18f", -0.0216, 0.312, 0.0931]], "relaxed_in": "HSEsol", "starting_structure": "a measured one from the Crystallography Open Database"}, "notes_on_the_results": {"notes": ["Our DFT code calculated the response to a field and the vibrations at Γ by perturbation theory in HSEsol, for the relaxed crystal, in its magnetic order. The force constants come from a coarser k-mesh than usual, on which soft polar vibrations come out too soft.", "Electronic permittivity ε∞, with the ions held: 4.65 in the plane of a and b and 3.30 along c, with a mean of 4.20. Well below the gap and above the vibrations, the mean gives a refractive index of 2.050, and the birefringence is 0.340, with the lower index for a field along c.", "Born charges in e, as means over directions: Cr +2.34 (principal values +1.20, +2.91 and +2.91), Br −0.78 (principal values −1.56, −0.72 and −0.07).", "Static permittivity, with the ions free and the cell held: 6.07 in the plane of a and b and 3.49 along c, with a mean of 5.21. Of the 1.01 that the ions add to the mean, 0.88 comes from the vibration at 266 cm⁻¹ (kinetic energy 78% Cr and 22% Br). The polar vibrations' mean frequency, weighted by what each adds and taken over inverse squares, is 253 cm⁻¹. That leaves out those under 160 cm⁻¹, which together add only 0.01.", "Optical vibrations at Γ, without the longitudinal shift, in cm⁻¹: 70 (×2), 79*, 101, 108* (×2), 120, 142 (×2), 154 (×2), 160* (×2), 183, 185*, 249, 266* (×2), 287 (×2), 320*. Those marked * are infrared-active. The lowest one's kinetic energy is 100% Br, and the highest one's 80% Cr and 20% Br. With the field that a long polar wave brings, the highest frequency in any direction is 328 cm⁻¹."]}, "run_times": {"this_calculation": ["Our DFT code, HSEsol DFPT Γ-point phonons with their ground state (8 atoms, 25 k-points, spin-polarised): 8.0 min on 32 vCPUs (AMD EPYC).", "Our DFT code, HSEsol single point (8 atoms, 25 k-points, spin-polarised): 62 s on 16 vCPUs (Intel Xeon).", "Our DFT code, HSEsol DFPT permittivity and Born charges with their ground state (8 atoms, 25 k-points, 72-point k-mesh for the field's response in a reduced basis, 256-point k-mesh for the sum of the electric susceptibility, 2×2×2 k-mesh for the exact exchange in that response, spin-polarised): 37 min on 32 vCPUs (Intel Xeon).", "Together these used 24 vCPU-hours."]}}